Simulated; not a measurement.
{"formula": "CuMg14AlO16", "space_group": "P4/mmm", "property": "band gap", "method": {"name": "HSE06, without phonons or spin–orbit coupling, but for the values that name the coupling", "program": "dft", "known_error": "In our tests on 80 compounds of Cu or Ag, HSE06 missed the measured gap by 0.35 eV on average, and was usually too narrow."}, "notes": ["Whether the gap is direct is left open, since the calculated cell is nearly 16 copies of a smaller one, whose bands it folds together.", "The remaining notes are on the crystal's structure and ground state.", "r²SCAN binds monovalent Cu in oxides too weakly against divalent Cu and the metal, by about 0.1 eV for each Cu atom in our test against measurement. So it makes Cu₂O unstable against CuO and Cu, though the real one is stable."], "caution": "The crystal's structure or ground state is in some doubt; see the notes after the results.", "structure": {"cell": {"a": 8.441, "c": 4.178}, "sites": [["Cu", "1a", 0, 0, 0], ["Mg", "2f", 0, 0.5, 0], ["Mg", "4j", 0.2447, 0.2447, 0], ["Mg", "4m", 0.2453, 0, 0.5], ["Mg", "4o", 0.2479, 0.5, 0.5], ["Al", "1c", 0.5, 0.5, 0], ["O", "1b", 0, 0, 0.5], ["O", "1d", 0.5, 0.5, 0.5], ["O", "2e", 0, 0.5, 0.5], ["O", "4k", 0.2509, 0.2509, 0.5], ["O", "4l", 0.269, 0, 0], ["O", "4n", 0.2717, 0.5, 0]], "relaxed_in": "r²SCAN", "starting_structure": "a calculated one from the Alexandria database"}, "values": {"band_gap_eV": 2.37, "gap_type": null, "least_direct_gap_eV": null, "band_gap_with_spin_orbit_eV": 2.36}, "ground_state": {"method": "r²SCAN", "program": "dft", "energy_above_hull_meV_per_atom": 71, "band_gap_eV": 0.98, "magnetic_order": "none"}, "notes_on_the_results": {"notes": ["The gap with spin–orbit coupling is HSE06's, less the 0.01 eV that the coupling takes from the gap in r²SCAN on this structure.", "The remaining notes are on the crystal's structure and ground state.", "Another structure of this formula, one from the Materials Project in space group Pmmm, lies 16 meV per atom below the crystal."]}, "run_times": {"this_property": ["HSE06 single point (32 atoms, 64 k-points): 36 s on 16 vCPUs (AMD EPYC).", "r²SCAN+SOC single point with band energies (32 atoms, 72 k-points, with a search for the band edges over many further k-points): 22 s on 16 vCPUs (AMD EPYC).", "Together these used 15 vCPU-minutes.", "Of these, the runs added for a study of the band edges with spin–orbit coupling (methods run: r²SCAN+SOC) used 5.9 vCPU-minutes.", "A calculation may also rest on runs that weren't added for it."]}}